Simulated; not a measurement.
{"material": "amorphous Si₆₆B₃₄ oxynitride with 59% N", "nominal_atomic_percent": {"B": 14.09, "N": 34.55, "O": 24.01, "Si": 27.35}, "how_its_cells_were_made": "The learned potential PET-MAD-S 1.6 cooled 6 melts of about 99 atoms (starting temperature 3800 to 4400 K) at 110 to 120 K/ps, with its pressure corrected to DFT's, to 45% of their starting temperature, and then to 300 K in a few ps. VASP, in r²SCAN+rVV10 without spin, then relaxed each glass's atoms and volume at 0 K. Springs kept the hot anions from pairing. So fast a quench leaves more disorder than a real glass has, and the composition may really crystallise or unmix.", "cell": "Number 4 of 6. One cell's values scatter about the glass's.", "atoms_in_the_cell": {"B": 14, "N": 34, "O": 24, "Si": 27}, "structure": {"method": "A learned potential's quench, last relaxed in r²SCAN+rVV10 by our DFT code.", "cubic_cell_side_angstrom": 10.516, "positions_angstrom": {"B": [[7.22, 0.06, 8.52], [7.93, 4.39, 8.47], [8.75, 1.2, 0.39], [5.95, 4.45, 7.18], [6.63, 5.42, 1.45], [7.66, 6.85, 4.72], [6.68, 6.43, 6.92], [4.43, 9.51, 4.39], [5.75, 8.68, 8.15], [7.95, 3.44, 1.06], [8.99, 6.36, 2.47], [3.92, 0.06, 8.27], [5.47, 5.6, 4.64], [6.11, 9.92, 2.91]], "N": [[2.36, 5.69, 1.93], [8.61, 0.2, 9.48], [7.74, 6.34, 1.75], [4.98, 2.61, 10.48], [1.06, 6.57, 9.91], [7.4, 10.44, 6.86], [4.73, 10.32, 3.23], [9.22, 8.36, 0.51], [8.87, 7.01, 3.86], [9.15, 1.01, 4.72], [1.12, 7.37, 4.1], [6.84, 9.12, 8.99], [4.97, 1.32, 5.51], [10.06, 2.04, 10.16], [4.87, 9.77, 7.59], [6.78, 4.06, 1.53], [9.84, 8.93, 5.83], [1.64, 4.52, 4.22], [7.69, 2.04, 0.93], [5.48, 5.44, 6.15], [9.84, 1.14, 7.1], [10.37, 5.93, 2.08], [6.41, 6.52, 4.08], [5.35, 6.19, 1.55], [5.64, 7.4, 7.53], [3.11, 6.49, 5.75], [4.38, 5.0, 3.9], [1.05, 9.21, 0.48], [9.39, 4.52, 8.53], [1.03, 4.0, 0.04], [9.41, 0.48, 1.56], [5.36, 3.25, 7.62], [7.05, 5.19, 7.73], [9.65, 8.24, 8.62]], "O": [[3.14, 2.15, 3.56], [3.43, 6.19, 8.35], [0.96, 0.17, 8.86], [3.35, 10.06, 9.45], [0.83, 2.63, 2.37], [9.94, 9.36, 3.15], [3.3, 3.51, 6.03], [1.33, 7.65, 7.54], [3.16, 9.22, 4.89], [1.28, 4.92, 7.61], [6.34, 8.75, 2.28], [5.56, 9.19, 5.13], [9.02, 4.18, 0.66], [3.69, 7.44, 3.24], [1.05, 1.99, 4.97], [7.24, 0.1, 3.27], [9.88, 3.66, 6.01], [3.51, 1.31, 7.78], [9.96, 6.31, 6.52], [7.46, 3.3, 9.12], [7.64, 7.0, 6.07], [5.56, 2.21, 2.79], [6.32, 1.04, 8.79], [2.05, 1.25, 0.52]], "Si": [[4.23, 2.34, 6.72], [3.11, 4.83, 5.08], [10.26, 7.81, 7.1], [9.94, 3.78, 9.93], [5.77, 10.39, 6.25], [1.69, 2.83, 3.74], [0.13, 7.99, 10.04], [10.13, 9.48, 1.41], [1.0, 2.43, 0.75], [1.15, 5.85, 3.21], [5.98, 2.58, 1.26], [4.58, 1.44, 3.79], [5.94, 2.57, 9.13], [2.75, 7.69, 4.56], [3.96, 5.97, 2.48], [10.25, 4.83, 7.1], [8.93, 10.48, 6.14], [8.39, 8.94, 9.59], [1.81, 6.29, 8.35], [1.11, 5.54, 0.78], [1.95, 10.42, 10.13], [4.3, 6.54, 6.99], [10.04, 0.91, 8.77], [8.82, 0.37, 3.17], [6.42, 7.17, 2.47], [10.1, 8.11, 4.32], [10.14, 2.08, 5.7]]}}, "density": {"method": "The volume that VASP's r²SCAN+rVV10 gave after the learned potential's quench.", "known_error": "It was 4% from the measured density (root mean square) in 45 oxide glasses and dense films.", "g_per_cm3": 2.53}, "thermal_conductivity": {"method": "Calculated by the harmonic theory of Allen and Feldman, in r²SCAN+rVV10 without spin, by our plane-wave PAW DFT code. That relaxed the cell's atoms again at its volume, to 0.003 eV/Å, and found its force constants by perturbation theory, at 500 eV and Γ. They were interpolated to 4×4×4 wavevectors, with the long-ranged forces of the Born charges. A mode's diffusivity sums its couplings to the others by the heat flux, and we gave that sum's delta function a Gaussian's standard deviation of 2 meV, which is four spacings of the lower half of the modes. The modes have Bose–Einstein statistics, and the structure is frozen at every temperature. Anharmonicity, the long free paths of sound waves, any electrons' heat and a film's interfaces are left out.", "known_error": "It usually reads low, and it failed its check on films. For about 55 bulk oxide glasses at room temperature, it gave a median 0.8 of the measured value, and 0.65 to 1.1 for eight in ten. About a quarter of those were measured as diffusivities, which we multiplied by our own heat capacities. For 19 oxide and nitride films the median was 0.8 too, but that range was 0.5 to 1.6, and it predicted the changes between one laboratory's films no better than assuming none. In–Zn and In–Ga–Zn oxides read 0.45 to 0.75, and no oxide of Hf or Zr could be checked. Other temperatures are nearly unchecked, and the cold values can be much lower still, as Si₃N₄'s was at 100 K.", "at_300_k_w_per_m_k": 1.01, "along_x_y_and_z_at_300_k_w_per_m_k": [1.0, 1.02, 1.02], "by_temperature_w_per_m_k": {"100 K": 0.385, "150 K": 0.603, "200 K": 0.775, "250 K": 0.909, "300 K": 1.01, "400 K": 1.16, "500 K": 1.26, "600 K": 1.32}}, "dielectric_response": {"method": "Perturbation theory in r²SCAN+rVV10 by our DFT code, on a shifted 2×2×2 mesh, with the ions' part from the harmonic modes at Γ. One soft mode can dominate that part in a cell.", "known_error": "These weren't themselves checked against measurements. In 356 oxide cells both constants were a median 2% above those of a method in VASP, whose static constant erred by about 25% against measured oxides. That one was 1.6 to 1.8 times too high for five of nine films with much La or Zr, and only 0.4 to 0.6 of the four highest measured constants, those of Nb₂O₅, SrTa₂O₆, LaLuO₃ and a bismuth borate.", "electronic_dielectric_constant": 3.11, "static_dielectric_constant": 5.75, "mean_born_charges_e": {"B": 2.13, "N": -2.12, "O": -1.82, "Si": 3.19}}, "run_times": ["r²SCAN+rVV10 relaxation, perturbation theory with a field and Allen–Feldman sums in our DFT code (99 atoms): 341 s on 16 vCPUs (AMD EPYC)."]}